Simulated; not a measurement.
{"formula": "AuCrO2", "space_group": "R-3m", "property": "Bader charges", "method": {"name": "r²SCAN+U (U = 1 eV on Cr), with Bader's analysis of the density", "program": "our DFT code", "known_error": "In our tests on over 100 crystals, our DFT code's and VASP's mean charges of an element differed by 0.01 e in the median, and by about 0.3 e at most, in perchlorates, where our DFT code's match a calculation with all the electrons."}, "notes": ["A Bader charge is not an oxidation state: in a salt it's usually smaller, and in an alloy it also counts how the atoms share the space.", "Our own script averages the atoms' charges, and gives any maximum of the density on a bond between two like atoms of a non-metal or metalloid to those atoms.", "The values leave out spin–orbit coupling.", "The remaining notes are on the crystal's structure and ground state.", "In our tests on oxides, the gap in r²SCAN with a U missed measured ones by 0.5 eV on average, and was about as often too wide as too narrow.", "With spin–orbit coupling a gap in r²SCAN+U is usually too narrow, so it needn't be nearer the real one than the gap without.", "r²SCAN+U can choose the wrong magnetic order, or give one to a crystal that really has none."], "values": {"mean_charges_e": {"Au": 0.45, "Cr": 1.86, "O": -1.15}, "mean_basin_volumes_Å3": {"Au": 19.0, "Cr": 7.8, "O": 10.7}}, "structure": {"cell": {"a": 3.019, "c": 18.325}, "sites": [["Au", "3a", 0, 0, 0], ["Cr", "3b", 0, 0, 0.5], ["O", "6c", 0, 0, 0.1133]], "relaxed_in": "r²SCAN+U (U = 1 eV on Cr)", "starting_structure": "a calculated one from the Open Quantum Materials Database"}, "ground_state": {"method": "r²SCAN+U", "program": "our DFT code", "energy_above_hull_meV_per_atom": 0, "magnetic_order": "antiferromagnetic"}, "run_times": {"this_property": ["Our DFT code, r²SCAN+U single point with Bader charges (8 atoms, 800 k-points, spin-polarised): 43 s on 4 vCPUs (Intel Xeon)."]}}